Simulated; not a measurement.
{"defect": "a vacancy of O", "passivant": "F", "place": "0.0 Å into the Si from interface 1, the upper (001) face of Si under SiO₂", "stack": "HfO₂/SiO₂ on Si(001) (model 2)", "series": ["the passivants of one O vacancy (at O99, a vacancy of O) in a stack of HfO₂/SiO₂ on Si(001) (model 2), by the passivant"], "model": "The clean cell has 289 atoms and is 10.9 × 10.9 Å in the plane. It repeats 16 Å of Si, 6 Å of amorphous SiO₂, 11 Å of amorphous HfO₂ and 6 Å of amorphous SiO₂, with no vacuum. The cell is a periodic stack of 16 Å of Si(001), at its own r²SCAN lattice in the plane, and 11 Å of amorphous HfO₂, of about 9.3 g/cm³, with 6 Å of amorphous SiO₂ between them on each side. The channel's two faces have 24 Si–O and 4 Si–H bonds, and 2 Si–Si between their own atoms. The film has just enough oxygen to close every shell. The learned potentials NEP89 and PET-MAD melted the film and cooled it over about 160 ps, with restraints that kept the faces' chosen bonds, the layers and a small dipole, and kept it from crystallising. It was chosen from several such quenches for a clean gap and a weak field in the channel, in r²SCAN. r²SCAN made and undid 48 defects in it, to let it settle, and relaxed its atoms and its period. A real interface has many local structures, and this is only one model. The disorder of so small a cell leaves a built-in field of about 0.6 V/nm in the film, in HSE06, which shifts its levels with depth.", "method": "Plane-wave PAW DFT in our DFT code, with waves that fade out about a cutoff of 510 eV and end at 561, the one k-point (¼, ¼, ¼) and 0.01 eV of Gaussian smearing. The meta-GGA r²SCAN and the screened hybrid HSE06 each relaxed all the atoms, at a fixed lattice. The learned potential PET-MAD, which knows no charge, relaxed 44 starts of the bare defect and 48 with the passivant, and proposed their forms. Rough neutral single points, and then the relaxed states' orbitals, suggested which charges could be stable with the Fermi level between about -1.6 and 2.7 eV on HSE06's scale below. No charge past ±4 was tried, nor past ±2 in a cell that differs from the clean one only by an O atom or an added H. r²SCAN relaxed the likeliest forms, and any that were built by rule, with the charge +2, +1 or 0 when bare and +1, 0 or −1 with the passivant. In each charge that the bare defect or the passivated one held, it also relaxed any new form among the lowest two that another learned potential found from those forms and 32 or more distortions. For the bare and the passivated defect that search had two rounds, whose starts and forms are counted together, repeats included. The second had more and other distortions, and handed up to twice as many forms to r²SCAN. HSE06 relaxed the lowest of them, and further starts. Each charge's lowest state was then solved again with a free spin and a search for lower electronic states. A charge counts only if it stays at the defect, and its periodic images are removed by this study's own solution of Komsa and Pasquarello's model for layered dielectrics. The single points are only of the charges that HSE06 holds. So small a cell can't show a shallow level. A layer's band edges are calculated apart, in the same functional on a k-mesh, and lined up by the potential at its inner atoms. They are the bulk material's, and lack a thin layer's confinement, though a monolayer's are those of the lone sheet. A crystal's have r²SCAN's shift from spin–orbit coupling, which nothing else has, and a glass's lie in the tails of its bands. No energy has vibrations or temperature.", "known_errors": "Against 10 measured activation energies of H₂'s reaction with dangling bonds and of the H's loss, with zero-point terms, HSE06 was 0.35 eV off on average (16% of their size). That missed our marks, but beat predicting no change between like cases. The others' mean misses were: HISS 0.36 eV (17%), r²SCAN 0.39 eV (18%). At the Si and Ge of a channel, its barriers counted from H₂ in the gas were on average 0.33 eV too low (21%), and its energies to free an H atom 0.48 eV too high (18%). Some of the measured barriers count from H₂ dissolved in the oxide, which could move that first error by 0.1 eV (6%) either way. Those are all in Si, SiGe, SiC or SiO₂, and no other material's, passivant's or step's energy was checked. r²SCAN's anharmonic X–H stretches were on average 2.6% from 12 measured ones, some of them on free surfaces. That failed our check, as it did no better between like cases than predicting no change. Against 10 measured levels of dangling bonds at Si and SiC under SiO₂, HSE06 was 0.58 eV off on average (28% of the gap). That failed our check, as it did no better between like cases than predicting no change. On Si its +1/0 levels were on average 0.31 eV too low (28%), and its 0/−1 levels 0.13 eV too high (12%). On SiC those of a C adatom over a second-layer C, which may not be the measured centre, were 2.01 eV too high (62%). Against 46 measured levels of main-group defects in bulk crystals, placed in the middle of such stacks' channels, HSE06 gave a value for 43, and was 0.13 eV off on average (7% of the gap). That missed our marks, but beat predicting no change between like cases. Against 24 measured levels of transition metals placed likewise, HSE06 was 0.18 eV off on average (13% of the gap). That passed our check. Against 9 measured levels in insulators, which are less surely assigned, HSE06 gave a value for 7, and was 0.54 eV off on average (8% of the insulator's calculated gap), mostly too low. That missed our marks, but beat predicting no change between like cases. Against 36 measured valence offsets at insulators, HSE06 was 0.73 eV off on average (36% of their size), mostly too low. That missed our marks, but beat predicting no change between like cases. HSE06's isotropic hyperfine couplings were a median of 22% from 9 measured ones. That missed our marks, but beat predicting no change between like cases. This stack's HSE06 barrier for holes from Si into amorphous SiO₂, as a mean over its interfaces, is 0.63 eV (14%) under the median of 4 laboratories' measurements. This stack's HSE06 barrier for holes from amorphous HfO₂ into amorphous SiO₂, as a mean over its interfaces, is 0.32 eV (32%) under the median of 2 laboratories' measurements. This stack's HSE06 barrier for electrons from the valence edge of Si into amorphous SiO₂, as a mean over its interfaces, is 0.60 eV (14%) under the median of 2 laboratories' measurements. A 4×4 k-mesh moved r²SCAN's formation energies of seven defects by up to 0.03 eV (about 1%) in a stack on Si that is 12 Å wide, and a Si vacancy's by 0.18 eV (about 5%) in one of 11 Å. The search for forms had one round unless the method says two, and it can miss a lower one, above all in a glass. After one round, a harder search put some charge over 0.1 eV lower in r²SCAN in 18 of 70 random defects, by 0.55 eV on average (19% of those formation energies) and up to 1.3. After two, a third round did so in 8 of 50 others, by 0.47 eV on average (23% of those formation energies) and up to 1.0. A state with fewer than two unpaired electrons had our DFT code's light search for lower electronic states, and its standard one lowered none of 180 such states. In 139 defects, VASP's r²SCAN levels on the same structures differed by 0.02 eV on average (0.8% of the first layer's HSE06 gap). In 73 cases drawn at random, a wider search from another seed found a passivated form over 0.1 eV lower in r²SCAN for 21, by up to 3.44 eV (74% of its binding energy). In 69 cases, VASP's r²SCAN binding energy on the same structures differed by 0.03 eV on average (0.5%).", "notes": ["The lone interstitial: In HSE06's charge +1 it brings the new bonds Si55–F290 and Si64–F290. In HSE06's charge −1 it brings the new bond Si57–F290.", "Bare: Other charges were tried only in r²SCAN, which gave none that HSE06 took up. This cell can't show a shallow level."], "conventions": "Edges, levels and orbitals count from each functional's own valence edge of Si, where that layer comes nearest to the bare defect, though a lone interstitial inside that layer counts from the edge at its own place. A built-in field makes that edge vary with depth, which moves any energy that changes the charge. A binding energy is what it takes to remove the passivant, and a reaction energy is negative where passivation gives energy off. An energy at an edge or at mid-gap has the Fermi level there in Si, and each defect in its lowest held charge. Atoms keep their numbers in the clean stack, added ones follow those, and z runs across the layers. Each near atom is at its periodic image nearest the defect, so a bond may cross the cell's edge. An IAO charge is an atom's charge in our DFT code's intrinsic atomic orbitals.", "band_edges_eV": {"HSE06": {"Si": {"valence": 0.0, "conduction": 1.13}, "amorphous SiO₂": {"valence": -3.96, "conduction": 3.52}, "amorphous HfO₂": {"valence": -3.32, "conduction": 2.24}}, "HISS": {"Si": {"valence": 0.0, "conduction": 1.41}, "amorphous SiO₂": {"valence": -4.47, "conduction": 4.07}, "amorphous HfO₂": {"valence": -3.77, "conduction": 2.59}}, "TASK": {"Si": {"valence": 0.0, "conduction": 1.0}, "amorphous SiO₂": {"valence": -3.73, "conduction": 4.77}, "amorphous HfO₂": {"valence": -3.05, "conduction": 2.27}}, "r²SCAN": {"Si": {"valence": 0.0, "conduction": 0.76}, "amorphous SiO₂": {"valence": -3.35, "conduction": 3.01}, "amorphous HfO₂": {"valence": -2.78, "conduction": 1.67}}, "G₀W₀ from HSE06, in the bulk crystal, on HSE06's scale, with no like correction to the defect's levels": {"known_error": "G₀W₀'s edges aren't shown to be better than the hybrids'. It has no vertex terms or vibrations, its gap of Si is 1.41 eV, or 26% over the 1.12 measured at room temperature, and a start from r²SCAN made seven crystals' gaps 6 to 15% narrower.", "Si": {"valence": -0.55, "conduction": 0.86}}}, "binding_energy_eV": {"against a free F atom": {"with both in charge 0": {"HSE06": 3.83, "HISS": 4.0, "r²SCAN": 4.14}, "at the valence edge": {"HSE06": 4.86, "HISS": 5.25, "r²SCAN": 4.85}, "at mid-gap": {"HSE06": 4.3, "HISS": 4.55, "r²SCAN": 4.47}, "at the conduction edge": {"HSE06": 4.35, "HISS": 4.4, "r²SCAN": 4.48}}, "against interstitial F, as found at one place 6.6 Å into the Si": {"at the valence edge, where HSE06 gives that the charge +1": {"HSE06": 1.61, "r²SCAN": 1.61}, "at mid-gap, where HSE06 gives that the charge +1": {"HSE06": 1.61, "r²SCAN": 1.61}, "at the conduction edge, where HSE06 gives that the charge −1": {"HSE06": 1.71, "r²SCAN": 1.74}}}, "reaction_energy_at_mid-gap_eV": {"exchanging atoms with F₂ molecules": {"HSE06": -3.52, "HISS": -3.9, "r²SCAN": -3.61}, "from HF, giving off 1/2 H₂": {"HSE06": -0.61, "HISS": -0.86, "r²SCAN": -0.8}}, "effect on the gap of Si": {"bare, it is neutral across the gap; with the passivant, it has a deep level in the gap": ["HSE06", "HISS", "TASK", "r²SCAN"]}, "lowest_held_charges_as_the_Fermi_level_rises_through_that_gap": {"bare": {"HSE06": ["0"], "HISS": ["0"], "TASK": ["0"], "r²SCAN": ["0"]}, "passivated": {"HSE06": ["+1", "−1"], "HISS": ["+1", "−1"], "TASK": ["+1", "−1"], "r²SCAN": ["+1", "−1"]}}, "charge_transition_levels_eV": {"bare": "No deep level was found.", "passivated": {"+1/0, which are never the lowest together in HSE06": {"HSE06": 1.03, "HISS": 1.25, "TASK": 0.88, "r²SCAN": 0.71}, "+1/−1": {"HSE06": 0.82, "HISS": 1.13, "TASK": 0.43, "r²SCAN": 0.56}, "0/−1, which are never the lowest together in HSE06": {"HSE06": 0.61, "HISS": 1.01, "TASK": -0.03, "r²SCAN": 0.41}}}, "agreement_of_the_functionals": {"spread_of_the_binding_energy_at_mid-gap": "0.25 eV, or 6% of HSE06's binding energy", "all_give_the_reaction_with_the_elements_one_sign": true}, "bare_at_mid-gap_in_HSE06": [{"charge": "0", "net_spin_moment_mu_B": 0, "atoms": [{"atom": "Si94", "bonds_angstrom": {"O105": 1.653, "Si86": 2.355, "Si85": 2.418, "Si91": 2.518}, "bond_angles_degrees": [102.4, 102.9, 103.7, 106.3, 119.1, 120.2], "iao_charge": 0.57, "iao_charge_in_the_clean_stack": 1.09}, {"atom": "Si91", "bonds_angstrom": {"O102": 1.644, "Si81": 2.374, "Si88": 2.397, "Si94": 2.518}, "bond_angles_degrees": [101.4, 107.3, 107.4, 110.6, 113.6, 116.7], "iao_charge": 0.55, "iao_charge_in_the_clean_stack": 1.08}], "distances_across_the_defect_angstrom": {"Si94–Si91": 2.52}, "new_bonds_angstrom": {"Si91–Si94": 2.52}, "largest_move_of_a_host_atom_angstrom": {"within 5 Å": 0.4, "beyond": 0.16}, "included_correction_for_periodic_images_eV": 0.0}], "passivated_in_HSE06": [{"charge": "+1", "net_spin_moment_mu_B": 0, "atoms": [{"atom": "F290", "bonds_angstrom": {"Si94": 1.792, "Si91": 1.801}, "bond_angles_degrees": [148.3], "iao_charge": -0.46}, {"atom": "Si94", "bonds_angstrom": {"O105": 1.604, "F290": 1.792, "Si86": 2.325, "Si85": 2.388}, "bond_angles_degrees": [98.7, 98.8, 102.5, 111.1, 112.5, 127.7], "iao_charge": 1.02, "iao_charge_in_the_clean_stack": 1.09}, {"atom": "Si91", "bonds_angstrom": {"O102": 1.594, "F290": 1.801, "Si81": 2.316, "Si88": 2.342}, "bond_angles_degrees": [94.7, 102.6, 103.4, 106.0, 118.0, 126.7], "iao_charge": 1.0, "iao_charge_in_the_clean_stack": 1.08}], "distances_across_the_defect_angstrom": {"Si94–Si91": 3.46}, "new_bonds_angstrom": {"Si91–F290": 1.8, "Si94–F290": 1.79}, "largest_move_of_a_host_atom_angstrom": {"within 5 Å": 0.2, "beyond": 0.08}, "included_correction_for_periodic_images_eV": -0.04, "near_atoms_angstrom": {"F290": [-0.01, -0.05, -0.01], "Si91": [1.2, 1.14, -0.6], "Si94": [-1.18, -1.35, -0.4], "O102": [1.83, 1.42, 0.84], "O105": [-1.37, -1.96, 1.08], "Si85": [-2.75, -0.07, -1.66], "Si88": [-0.14, 2.81, -1.55], "Si86": [0.07, -2.75, -1.78], "Si81": [2.84, -0.09, -1.67], "Si80": [-1.4, 1.38, -2.98], "Si73": [1.45, -1.38, -3.09], "Si146": [-1.84, -2.45, 2.58], "Si216": [2.59, 2.55, 1.68], "H100": [1.84, -3.63, 0.75], "O283": [-0.8, -1.88, 3.67], "Si70": [0.02, 0.03, -4.34], "O221": [1.42, 3.4, 2.36], "Si89": [1.21, -4.27, -0.43], "H106": [-4.18, 1.33, 0.87]}}, {"charge": "0", "net_spin_moment_mu_B": 1, "atoms": [{"atom": "F290", "bonds_angstrom": {"Si91": 1.612}, "iao_charge": -0.54}, {"atom": "Si94", "bonds_angstrom": {"O105": 1.642, "Si86": 2.32, "Si85": 2.377}, "bond_angles_degrees": [108.7, 111.9, 129.3], "iao_charge": 0.56, "iao_charge_in_the_clean_stack": 1.09}, {"atom": "Si91", "bonds_angstrom": {"O102": 1.604, "F290": 1.612, "Si81": 2.321, "Si88": 2.347}, "bond_angles_degrees": [100.0, 102.3, 103.5, 108.7, 116.4, 124.0], "iao_charge": 1.11, "iao_charge_in_the_clean_stack": 1.08}], "distances_across_the_defect_angstrom": {"Si94–Si91": 4.12}, "new_bonds_angstrom": {"Si91–F290": 1.61}, "largest_move_of_a_host_atom_angstrom": {"within 5 Å": 0.88, "beyond": 0.08}, "hirshfeld_spins": {"Si94": 0.46, "Si85": 0.08}, "hyperfine_couplings_MHz": [{"atom": "Si94", "isotope": "Si-29", "isotropic": -315.0, "principal_values": [-426.4, -260.7, -257.8]}, {"atom": "F290", "isotope": "F-19", "isotropic": 136.3, "principal_values": [120.7, 122.1, 166.1]}, {"atom": "Si85", "isotope": "Si-29", "isotropic": -71.4, "principal_values": [-82.4, -67.7, -64.0]}, {"atom": "Si80", "isotope": "Si-29", "isotropic": -45.2, "principal_values": [-55.8, -40.5, -39.4]}], "localised_orbitals": [{"eV": 0.03, "spin": "up", "filling": 1.0, "share_on_the_near_atoms": 0.67, "largest_shares": {"Si94": 0.37, "Si85": 0.07, "O105": 0.06}}, {"eV": 1.55, "spin": "down", "filling": 0.0, "share_on_the_near_atoms": 0.45, "largest_shares": {"Si94": 0.21, "Si85": 0.05, "Si80": 0.04, "Si86": 0.04}}], "included_correction_for_periodic_images_eV": 0.0}, {"charge": "−1", "net_spin_moment_mu_B": 0, "atoms": [{"atom": "F290", "bonds_angstrom": {"Si94": 1.678}, "iao_charge": -0.6}, {"atom": "Si94", "bonds_angstrom": {"F290": 1.678, "O105": 1.704, "Si85": 2.429, "Si91": 2.5, "Si86": 2.515}, "iao_charge": 0.91, "iao_charge_in_the_clean_stack": 1.09}, {"atom": "Si91", "bonds_angstrom": {"O102": 1.653, "Si81": 2.359, "Si88": 2.402, "Si94": 2.5}, "bond_angles_degrees": [100.7, 105.8, 108.8, 111.3, 113.8, 116.3], "iao_charge": 0.51, "iao_charge_in_the_clean_stack": 1.08}], "distances_across_the_defect_angstrom": {"Si94–Si91": 2.5}, "new_bonds_angstrom": {"Si91–Si94": 2.5, "Si94–F290": 1.68}, "largest_move_of_a_host_atom_angstrom": {"within 5 Å": 0.53, "beyond": 0.32}, "included_correction_for_periodic_images_eV": -0.05}], "higher_forms_with_the_passivant": {"charge +1": {"r²SCAN": [{"eV_higher": 0.77, "net_spin_moment_mu_B": 0, "new_bonds_angstrom": {"Si91–Si94": 2.47, "Si94–F290": 1.61}, "broken_bonds_angstrom": {"Si86–Si94": 3.36}}, {"eV_higher": 0.98, "net_spin_moment_mu_B": 0, "new_bonds_angstrom": {"Si91–Si94": 2.44, "Si94–F290": 1.62}, "broken_bonds_angstrom": {"Si85–Si94": 3.77}}, {"eV_higher": 1.04, "net_spin_moment_mu_B": 0, "new_bonds_angstrom": {"Si88–F290": 1.77, "Si91–Si94": 2.49, "Si91–F290": 1.78}, "broken_bonds_angstrom": {"Si88–Si91": 3.41}}]}, "charge 0": {"HSE06": [{"eV_higher": 0.13, "net_spin_moment_mu_B": 1, "new_bonds_angstrom": {"Si91–Si94": 2.46, "Si94–F290": 1.62}, "broken_bonds_angstrom": {"Si86–Si94": 3.17}}], "r²SCAN": [{"eV_higher": 0.13, "net_spin_moment_mu_B": 1, "new_bonds_angstrom": {"Si91–Si94": 2.47, "Si94–F290": 1.63}, "broken_bonds_angstrom": {"Si86–Si94": 3.12}}, {"eV_higher": 0.17, "net_spin_moment_mu_B": 1, "new_bonds_angstrom": {"Si94–F290": 1.62}}, {"eV_higher": 0.21, "net_spin_moment_mu_B": 1, "new_bonds_angstrom": {"Si94–F290": 1.61}}, {"eV_higher": 0.33, "net_spin_moment_mu_B": 1, "new_bonds_angstrom": {"Si91–Si94": 2.44, "Si94–F290": 1.62}, "broken_bonds_angstrom": {"Si85–Si94": 3.56}}]}, "charge −1": {"r²SCAN": [{"eV_higher": 0.34, "net_spin_moment_mu_B": 0, "new_bonds_angstrom": {"Si91–Si94": 2.48, "Si94–F290": 1.68}, "broken_bonds_angstrom": {"Si85–Si94": 2.75}}, {"eV_higher": 0.4, "net_spin_moment_mu_B": 0, "new_bonds_angstrom": {"Si91–F290": 1.6}}, {"eV_higher": 0.86, "net_spin_moment_mu_B": 0, "new_bonds_angstrom": {"Si94–F290": 1.6}}]}}, "run_times": ["r²SCAN relaxation in our DFT code, 22 runs (289 to 290 atoms): 183 to 983 s each on 16 vCPUs (AMD EPYC, Intel Xeon, Intel Xeon 6975P-C).", "search of the defect's forms with the learned potential PET-MAD, 6 runs (288 to 290 atoms): 251 to 489 s each on 16 vCPUs (AMD EPYC, Intel Xeon).", "r²SCAN single point with a search for lower states in our DFT code, 3 runs (289 to 290 atoms): 187 to 774 s each on 32 vCPUs (AMD EPYC, AMD EPYC 9755, Intel Xeon).", "r²SCAN rough single points on the proposed forms in our DFT code, 13 runs (288 to 290 atoms): 131 to 862 s each on 16 vCPUs (AMD EPYC, AMD EPYC 9755, Intel Xeon, Intel Xeon 6975P-C, Intel Xeon Platinum 8259CL).", "r²SCAN relaxation in our DFT code, 32 runs (288 to 289 atoms): 14 to 31 s each on one H100.", "relaxations with a learned potential, and not DFT, 12 runs (288 to 290 atoms): 6 to 12 s each on one shared H100.", "r²SCAN single point with a search for lower states in our DFT code, 4 runs (288 to 289 atoms): 20 to 23 s each on one H100.", "HSE06 relaxation in our DFT code, 5 runs (289 to 290 atoms): 627 to 4,828 s each on 32 vCPUs (AMD EPYC, Intel Xeon).", "HSE06 single point with a search for lower states in our DFT code (289 atoms): 73 s on one H200.", "HSE06 relaxation in our DFT code, 7 runs (288 to 290 atoms): 25 to 59 s each on one H100.", "HSE06 single point with a search for lower states in our DFT code, 7 runs (288 to 290 atoms): 67 to 77 s each on one H100.", "HISS single point with a search for lower states in our DFT code, 4 runs (288 to 289 atoms): 82 to 98 s each on one H100.", "HISS single point with a search for lower states in our DFT code (289 atoms): 122 s on one H200.", "TASK single point with a search for lower states in our DFT code, 4 runs (288 to 289 atoms): 20 to 22 s each on one H100.", "TASK single point with a search for lower states in our DFT code (289 atoms): 224 s on 32 vCPUs (AMD EPYC)."]}